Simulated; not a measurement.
{"formula": "CaFeP2O7", "space_group": "P2_1/c", "property": "orbital make-up of the electronic states", "method": {"name": "r²SCAN+U (U = 2.5 eV on Fe), with Löwdin's projections of the states", "program": "our DFT code", "known_error": "In our tests on eleven compounds of Cr to Ni, VASP's U, which acts on other orbitals than our DFT code's, gave the d states 1 to 9 points more of the valence edge, in one made the lowest empty state another band's, and moved the d states' centre up by up to 0.4 eV and the anion's p down by up to 0.6 in the five where those were compared, while another choice of orbitals often changes a share by 10 to 60% of itself."}, "notes": ["Our DFT code projects the states on free atoms' orbitals, made orthogonal by Löwdin's method, and our own script averages over energy, so counts and shares are approximate.", "A shell's centre is the mean energy of the middle 80% of its filled states, over all its element's atoms, and its marks are the means around their 10% and 90% points. Its count includes its share of the bonds, so a formally empty shell has one too.", "Energies are from the valence-band top, and states are counted down to −12 eV. A shell may have gaps between its marks, so its centre is a mean and needn't be a level. Weight in a distant band can pull a mark far out, and the centre too.", "The U lowers the filled states of the shell that it acts on and raises the empty ones, so these figures depend on its size.", "The shares of the highest filled and the lowest empty state are means over any states that are degenerate with them. Those within 0.3 eV can differ, since a flatter band nearby can outweigh that state.", "The rest of the states lies in shells that aren't named, such as most elements' outer s, or in no orbital, as between the atoms. Most metals' empty p shells aren't projected on, so their neighbours' counts and shares take in part of that weight.", "The empty d shell of Ca is projected on for the shares, and not for the counts.", "The d shell of Ca is wide enough to take in part of the neighbours' states, so its weight in the filled states can be too high.", "The remaining notes are on the crystal's structure and ground state.", "In our tests on oxides, the gap in r²SCAN with a U missed measured ones by 0.5 eV on average, and was about as often too wide as too narrow.", "r²SCAN+U can choose the wrong magnetic order, or give one to a crystal that really has none."], "caution": "Some of these results are doubtful; see the notes after them.", "values": {"filled_shells": {"Fe 3d": {"electrons_per_atom": 6.2, "centre_eV": -3.22, "lower_mark_eV": -6.1, "upper_mark_eV": -0.3}, "P 3p": {"electrons_per_atom": 1.1, "centre_eV": -6.94, "lower_mark_eV": -10.1, "upper_mark_eV": -4.1}, "O 2p": {"electrons_per_atom": 5.1, "centre_eV": -4.56, "lower_mark_eV": -8.0, "upper_mark_eV": -2.3}}, "shares_within_0.3_eV_of_the_valence_band_top_percent": {"Fe 3d": 91, "O 2p": 6, "the rest": 2}, "shares_within_0.3_eV_of_the_conduction_band_bottom_percent": {"Fe 3d": 92, "O 2p": 3, "Ca 3d": 1, "P 3p": 1, "the rest": 4}, "shares_of_the_highest_filled_state_percent": {"Fe 3d": 91, "O 2p": 7, "the rest": 1}, "shares_of_the_lowest_empty_state_percent": {"Fe 3d": 84, "O 2p": 3, "Ca 3d": 2, "P 3p": 1, "the rest": 10}}, "structure": {"cell": {"a": 5.217, "b": 8.158, "c": 13.649, "beta": 112.87}, "sites": [["Ca", "4e", 0.0594, 0.1862, 0.2734], ["Fe", "4e", 0.4203, 0.1413, 0.603], ["P", "4e", 0.2177, 0.7103, 0.0229], ["P", "4e", 0.415, 0.5242, 0.6694], ["O", "4e", 0.052, 0.1739, 0.4628], ["O", "4e", 0.2029, 0.6945, 0.9099], ["O", "4e", 0.2795, 0.6174, 0.7334], ["O", "4e", 0.2709, 0.0399, 0.7856], ["O", "4e", 0.2975, 0.6008, 0.5519], ["O", "4e", 0.3122, 0.1516, 0.1564], ["O", "4e", 0.4601, 0.6093, 0.1007]], "relaxed_in": "r²SCAN+U (U = 2.5 eV on Fe)", "starting_structure": "a guess, made by putting other elements into a known structure and scaling its cell"}, "ground_state": {"method": "r²SCAN+U", "program": "our DFT code", "energy_above_hull_meV_per_atom": 0, "magnetic_order": "antiferromagnetic"}, "notes_on_the_results": {"notes": ["What a shell has below the lowest energy that is counted, as in the 2s bands of N, O and F, is left out, so its count can be short. That limit may run through a band here, so the marks and centres of P 3p may depend on it.", "The remaining notes are on the crystal's structure and ground state.", "The electrons with a U may settle in several states, and this is the lowest that a search found in this cell."]}, "run_times": {"this_property": ["Our DFT code, r²SCAN+U single point with density of states, 2 runs (88 atoms, 3×3×3 k-mesh, 210-point k-mesh for the density of states, spin-polarised): 4.8 to 16 min each on 16 vCPUs.", "Of these, the runs added for the analysis of the shells (methods run: r²SCAN+U) used 4.2 vCPU-hours.", "Of these, the runs added for the analysis of the band edges (methods run: r²SCAN+U) used 77 vCPU-minutes.", "A calculation may also rest on runs that weren't added for it."]}}